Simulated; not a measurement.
{"formula": "ScCu4Zn", "space_group": "F-43m", "property": "orbital make-up of the electronic states", "method": {"name": "r²SCAN, with Löwdin's projections of the states", "program": "our DFT code", "known_error": "In our tests on 61 crystals, our DFT code and VASP agreed within 0.05 eV on a centre and 1 point on a share nine times in ten, but another choice of orbitals often changes a share by 10 to 60% of itself, and typically moves a centre by 0.1 eV, or by 0.3 for an early metal's d and 0.7 for a metal's p."}, "notes": ["Our DFT code projects the states on free atoms' orbitals, made orthogonal by Löwdin's method, and our own script averages over energy, so counts and shares are approximate.", "A shell's centre is the mean energy of the middle 80% of its filled states, over all its element's atoms, and its marks are the means around their 10% and 90% points. Its count includes its share of the bonds, so a formally empty shell has one too.", "In our tests against measurement (in arXiv:1505.05245 and arXiv:2007.11150), r²SCAN put the d states of Zn and Cd 1.6 to 3.2 eV too high.", "Energies are from the Fermi level, and states are counted down to −12 eV, or −17 for Sc 3d and Zn 3d. A shell may have gaps between its marks, so its centre is a mean and needn't be a level. Weight in a distant band can pull a mark far out, and the centre too.", "Densities of states are of both spins, and are converged to about 5%, except beside narrow peaks and in dips. Those at the Fermi level are averaged over about 0.1 eV, so beside a steep edge they take in its tail.", "The d shell of Sc is wide enough to take in part of the neighbours' states, so its weight in the filled states and at the Fermi level can be too high."], "caution": "Some of these results are doubtful; see the notes after them.", "values": {"filled_shells": {"Sc 3d": {"electrons_per_atom": 2.1, "centre_eV": -2.4, "lower_mark_eV": -5.5, "upper_mark_eV": -0.3}, "Cu 3d": {"electrons_per_atom": 9.8, "centre_eV": -3.26, "lower_mark_eV": -4.5, "upper_mark_eV": -2.1}, "Zn 3d": {"electrons_per_atom": 10.0, "centre_eV": -7.38, "lower_mark_eV": -7.5, "upper_mark_eV": -7.2}}, "states_at_the_fermi_level_per_eV_per_atom": 0.47, "mean_states_per_eV_per_atom_in_ranges_from_the_fermi_level": {"−1.5 to 0 eV": 0.41, "−0.3 to 0 eV": 0.5, "0 to 0.3 eV": 0.45, "0 to 1.5 eV": 0.38}, "shares_at_the_fermi_level_percent": {"Sc 3d": 27, "Cu 3d": 16, "the rest": 56}, "states_at_the_fermi_level_per_eV_per_atom_of_its_element": {"Sc 3d": 0.78, "Cu 3d": 0.11, "Zn 3d": 0.005}}, "structure": {"cell": {"a": 6.869}, "sites": [["Sc", "4a", 0, 0, 0], ["Cu", "16e", 0.6244, 0.6244, 0.6244], ["Zn", "4c", 0.25, 0.25, 0.25]], "relaxed_in": "r²SCAN", "starting_structure": "a calculated one from the Alexandria database"}, "ground_state": {"method": "r²SCAN", "program": "our DFT code", "energy_above_hull_meV_per_atom": 0, "magnetic_order": "none"}, "notes_on_the_results": {"notes": ["Within 1.5 eV of the Fermi level the density of states, per eV and atom and averaged over about 0.1 eV, is highest (0.94) at +1.45 eV. Within 1.5 eV of the Fermi level it is lowest (0.096) at +0.60 eV.", "The rest of the states lies in shells that aren't named, such as most elements' outer s, or in no orbital, as between the atoms. At the Fermi level it is so large that the named shells are a poor description. Most metals' empty p shells aren't projected on, so their neighbours' counts and shares take in part of that weight."]}, "run_times": {"this_property": ["Our DFT code, r²SCAN single point with density of states (6 atoms, 9×9×9 k-mesh, 17×17×17 k-mesh for the density of states): 33 s on 4 vCPUs (AMD EPYC)."]}}